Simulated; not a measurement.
{"formula": "C14H17NO2", "space_group": "P2_1", "property": "spin–orbit splittings at the band edges", "method": {"name": "r²SCAN with spin–orbit coupling", "program": "dft", "known_error": "In our tests on 11 semiconductors with no atom heavier than tellurium, r²SCAN's split-off energies were typically 5% under the measured ones (in Carrier and Wei, arXiv:cond-mat/0403409), while its gaps are usually too narrow, and its spin splittings have had only one test against measurement (Sakano et al., arXiv:1205.3005)."}, "notes": ["The bands, and so the gap, were made self-consistent with spin–orbit coupling, with no atom moved.", "Coordinates of k are in the reciprocal axes of the conventional cell.", "The remaining notes are on the crystal's structure and ground state.", "In a crystal of molecules, the gap in r²SCAN+rVV10 was typically 35 to 45% narrower than by G₀W₀ in our tests."], "structure": {"cell": {"a": 7.61, "b": 7.831, "c": 9.927, "beta": 109.87}, "sites": [["C", "2a", -0.0007, 0, 0.3643], ["C", "2a", 0.0189, 0.5457, 0.7891], ["C", "2a", 0.0275, 0.8683, 0.785], ["C", "2a", 0.1458, 0.7055, 0.8222], ["C", "2a", 0.1748, 0.5731, 0.6169], ["C", "2a", 0.2014, 0.7056, 0.0854], ["C", "2a", 0.2774, 0.7126, 0.9757], ["C", "2a", 0.3137, 0.7161, 0.2282], ["C", "2a", 0.4196, 0.7903, 0.7521], ["C", "2a", 0.4181, 0.2432, 0.8454], ["C", "2a", 0.4411, 0.2331, 0.1045], ["C", "2a", 0.4709, 0.7295, 0.0103], ["C", "2a", 0.4943, 0.237, 0.7368], ["C", "2a", 0.5027, 0.7964, 0.6327], ["H", "2a", 0.009, 0.8633, 0.3877], ["H", "2a", 0.0519, 0.3827, 0.1425], ["H", "2a", 0.0699, 0.3641, 0.3248], ["H", "2a", 0.0514, 0.6901, 0.0577], ["H", "2a", 0.0879, 0.4434, 0.8627], ["H", "2a", 0.1159, 0.0709, 0.1993], ["H", "2a", 0.122, 0.0609, 0.4415], ["H", "2a", 0.1156, 0.9815, 0.7969], ["H", "2a", 0.2528, 0.7061, 0.3121], ["H", "2a", 0.2682, 0.2577, 0.8184], ["H", "2a", 0.3219, 0.3208, 0.0735], ["H", "2a", 0.3778, 0.9217, 0.7643], ["H", "2a", 0.3957, 0.8406, 0.5337], ["H", "2a", 0.3887, 0.1059, 0.1178], ["H", "2a", 0.3867, 0.3923, 0.3367], ["H", "2a", 0.4054, 0.2459, 0.6255], ["H", "2a", 0.4762, 0.5668, 0.5682], ["O", "2a", 0.2325, 0.5358, 0.5182], ["O", "2a", 0.4159, 0.1414, 0.3893], ["N", "2a", 0.2519, 0.6853, 0.7234]], "relaxed_in": "r²SCAN+rVV10", "starting_structure": "a measured one from the Crystallography Open Database"}, "values": {"r²SCAN_gap_without_the_coupling_eV": 4.46, "r²SCAN_gap_with_the_coupling_eV": 4.46, "valence_top_at": "zone-boundary point k = (0, 0, 0.5)", "conduction_bottom_at": "zone-boundary point k = (0.5, 0, −0.5)", "valence_spin_splitting_meV": 0, "valence_spin_splitting_coefficient_α_eV_Å": "under 0.05", "conduction_spin_splitting_meV": 0, "conduction_spin_splitting_coefficient_α_eV_Å": "under 0.05"}, "ground_state": {"method": "r²SCAN+rVV10", "program": "dft", "energy_above_hull_meV_per_atom": 131, "magnetic_order": "none"}, "notes_on_the_results": {"notes": ["Without the coupling, neither edge is a threefold level that lies clear of the other bands, so no split-off energy is given.", "Spins at the valence edge: the band's two branches lie within 1 meV of each other. Near the zone-boundary point k = (0, 0, 0.5) they have no splitting that is linear in k, or one with a coefficient under 0.05 eV Å.", "Spins at the conduction edge: the band's two branches lie within 1 meV of each other. Near the zone-boundary point k = (0.5, 0, −0.5) they have no splitting that is linear in k, or one with a coefficient under 0.05 eV Å."]}, "run_times": {"this_property": ["r²SCAN single point, 2 runs (68 atoms): 14 s (3×3×3 k-mesh) and 20 s (72 k-points) on 16 vCPUs.", "r²SCAN single point with band energies, 2 runs (68 atoms, 3×3×3 k-mesh): 17 s (bands at 30 k-points) and 24 s (bands at 56 k-points) on 16 vCPUs (AMD EPYC).", "r²SCAN+SOC single point with band energies (68 atoms, 3×3×3 k-mesh, with a search for the band edges over many further k-points): 2.0 min on 16 vCPUs (AMD EPYC).", "Together these used 52 vCPU-minutes."]}}